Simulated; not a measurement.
{"series": "Al(iPr-amd)(CH3)* (iPr-amd is N,N'-diisopropylacetamidinate, C8H17N2), on the clean faces of conductors", "what_changes": "the face", "about": "These values are gathered from the members' own records, and the series may have further members that aren't given here. A pair of members is compared in the methods that have both. The methods disagree on it if two put it in opposite orders, each by more than any stated margin, and it's otherwise too close to tell if one is within that margin. Signs are counted likewise. A percentage is null where the mean size is within the margin. Agreement between methods doesn't show that they're right.", "quantities": [{"quantity": "the energy of Al(solid) + 9 CH4(g) + 2 NH3(g) → Al(iPr-amd)(CH3)* + 11 H2(g), in eV", "methods_and_checks": ["Plane-wave PAW DFT. rev-vdW-DF2 made the structures and vibrations, from starts that learned potentials proposed, and r²SCAN+rVV10, optB88-vdW and RPBE are single points on those structures. optB88-vdW is close kin to rev-vdW-DF2, so their agreement shows little, and RPBE has no dispersion, so it binds large fragments too weakly. A star marks what is adsorbed. Each fragment is alone in its cell on a clean face, where a film that grows is crowded and rough. Energies are electronic, with no zero-point energy unless they say so. Against 9 binding energies of H, O and small molecules on Ru, Rh and Ir, derived from measurements, the mean absolute error was 0.33 eV (29% of the mean size) in rev-vdW-DF2, 0.49 (43%) in r²SCAN+rVV10, 0.33 (29%) in optB88-vdW and 0.29 (25%) in RPBE. In rev-vdW-DF2, all of them were too strong. RPBE's error is mostly that of NH₃ and two alkanes, which it binds too weakly or not at all. In rev-vdW-DF2, 7 differences between them of over 0.2 eV (0.61 on average) were 25% off, and 100% had the right sign. So rev-vdW-DF2 missed our pass mark (0.2 eV and 25%, with differences under 50% off and 85% right in sign). Trends between faces are barely tested. No measured case had a halogen, a precursor or a large ligand, or was on Mo or a compound. In all 26 whole reactions that were checked against tabulated enthalpies (of metal halides, carbonyls and RuO₄), all four methods put the way from the gaseous precursor to the film too far uphill, by a mean 1.6 to 1.9 eV a molecule (47% to 57% of the mean size). Their spread doesn't show this error, and how it's shared among the steps is unknown."], "members": [{"member": "Co(0001)", "rev-vdW-DF2": 4.53, "r²SCAN+rVV10": 5.31, "optB88-vdW": 4.13, "RPBE": 8.37}, {"member": "CoAl(110)", "note": "In DFT 2 of its 4 starts didn't stay whole, and the lowest of those became Al(iPr-amd)* + CH3*, so this minimum may be a high and short-lived one, whose energy is no guide to how strongly the face binds it.", "rev-vdW-DF2": 4.31, "r²SCAN+rVV10": 5.09, "optB88-vdW": 3.95, "RPBE": 7.9}, {"member": "Cu(111)", "rev-vdW-DF2": 4.84, "r²SCAN+rVV10": 5.48, "optB88-vdW": 4.39, "RPBE": 8.23}, {"member": "NiAl(100)", "rev-vdW-DF2": 3.87, "r²SCAN+rVV10": 4.62, "optB88-vdW": 3.43, "RPBE": 7.83}, {"member": "NiAl(110)", "rev-vdW-DF2": 4.67, "r²SCAN+rVV10": 5.44, "optB88-vdW": 4.29, "RPBE": 8.15}, {"member": "Ni₂Al₃(10-11)", "rev-vdW-DF2": 4.25, "r²SCAN+rVV10": 5.1, "optB88-vdW": 3.83, "RPBE": 8.05}, {"member": "η₂-CuAl(001)", "rev-vdW-DF2": 4.46, "r²SCAN+rVV10": 5.3, "optB88-vdW": 3.99, "RPBE": 8.38}, {"member": "θ-CuAl₂(001)", "rev-vdW-DF2": 5.17, "r²SCAN+rVV10": 5.89, "optB88-vdW": 4.82, "RPBE": 9.01}, {"member": "θ-CuAl₂(101)", "rev-vdW-DF2": 4.93, "r²SCAN+rVV10": 5.58, "optB88-vdW": 4.57, "RPBE": 8.35}], "agreement": {"margin": 0.05, "all methods but RPBE": {"on_each_member's_sign": {"agree": 9, "disagree": 0}, "on_each_pair's_order": {"agree": 32, "disagree": 0, "too_close_to_tell": 4}}, "all methods": {"on_each_member's_sign": {"agree": 9, "disagree": 0}, "on_each_pair's_order": {"agree": 26, "disagree": 5, "too_close_to_tell": 5}}, "r²SCAN+rVV10 against rev-vdW-DF2": {"on_each_member's_sign": {"agree": 9, "disagree": 0}, "on_each_pair's_order": {"agree": 33, "disagree": 0, "too_close_to_tell": 3}, "mean_difference": 0.753, "mean_absolute_difference_as_percent_of_the_mean_size": 16.5, "mean_absolute_difference_in_changes_between_members_as_percent_of_their_mean_size": 18.3}, "optB88-vdW against rev-vdW-DF2": {"on_each_member's_sign": {"agree": 9, "disagree": 0}, "on_each_pair's_order": {"agree": 35, "disagree": 0, "too_close_to_tell": 1}, "mean_difference": -0.403, "mean_absolute_difference_as_percent_of_the_mean_size": 8.8, "mean_absolute_difference_in_changes_between_members_as_percent_of_their_mean_size": 11.2}, "RPBE against rev-vdW-DF2": {"on_each_member's_sign": {"agree": 9, "disagree": 0}, "on_each_pair's_order": {"agree": 28, "disagree": 5, "too_close_to_tell": 3}, "mean_difference": 3.69, "mean_absolute_difference_as_percent_of_the_mean_size": 81.0, "mean_absolute_difference_in_changes_between_members_as_percent_of_their_mean_size": 55.8}}}]}